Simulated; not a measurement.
{"material": "amorphous SiO₂/largely crystalline HfO₂ with an oxide layer of 75% Sc and 25% Bi", "family": "dipole layers between amorphous silica and largely crystalline hafnia", "design": {"dopant": "Bi", "codopant": "Sc", "share": 75}, "added_cations_1e14_per_cm2": {"Bi": 1.81, "Sc": 5.44}, "method": "Learned potentials made this structure. NEP89 quenched the two films, and PET-MAD relaxed them, and then, with every mass set to 25 u, melted the middle of the stack at 5000 K, held it at 3200 K for 4.5 ps, cooled it to 1400 K in 9 ps and then to 100 K, and relaxed it. r²SCAN at 500 eV (PAW, Γ point, dipole correction) then relaxed it for up to 12 steps, towards 0.12 eV/Å. Atoms tagged 0 stayed where the potentials put them, and those tagged 2 moved as one body. The undoped stacks' and crystalline oxides' values were calculated beforehand in the DFT code, with the same PAW files. A threshold shift is the vacuum step of a blank, which is the same stack with a layer of HfO₂, less this stack's.", "check_against_measurements": "This method missed its check: for six elements, differences between mean shifts were 0.32 V off, where 0.25 was allowed and predicting no change gives 0.44. That supports a large change's direction, and not its size. The other quantities are unchecked. No measured shift was compared for Bi. Measured with Sc alone, in other stacks: −0.05 V for a whole film of its oxide, with fixed charge taken out (Adachi et al., ECS Transactions 11(4), 157, 2007).", "limits": "There is no silicon channel, gate metal or fixed charge, and the layer was put at the interface by hand. The potentials have no explicit long-range electrostatics. PET-MAD's energies favour large dipoles more than r²SCAN's do, so it probably exaggerates differences between layers. The slab's free faces can set its gap. The melt's height is fixed by an assumed volume for each oxide, which the added thickness mostly repeats.", "note": "This is one small glass. Its step scatters from glass to glass by 0.6 to 1.2 V, depending on the layer, so only the mean of many is a prediction. A state's shares are as the DFT code divides it among the atoms, and another division would give other shares.", "zero_of_the_shifts": "The blank only adds HfO₂ to HfO₂, which should shift nothing, yet its vacuum step lies 0.26 ± 0.05 V from that of the stack with no layer, for an unknown cause. So the zero of these shifts is unsure by about that much, and those from the blank were mostly more negative than the measured ones.", "threshold_shift_of_all_cells_V": {"mean": -0.292, "standard_error": 0.066, "cells": 126, "mean_from_the_stack_with_no_layer": -0.022}, "r2SCAN": {"vacuum_step_hafnia_less_silica_eV": -1.005, "slab_gap_eV": 3.749, "highest_filled_state_shares": {"O": 0.95, "Si": 0.0, "Hf": 0.04, "Sc": 0.0, "Bi": 0.0}, "lowest_empty_state_shares": {"O": 0.4, "Si": 0.01, "Hf": 0.37, "Sc": 0.04, "Bi": 0.19}, "threshold_shift_V": -0.52, "largest_force_left_eV_per_angstrom": 0.489, "dopants": {"Bi": {"effective_coordination_number": 3.07, "oxygen_bond_angstrom": 2.128, "share_of_its_oxygens_on_Si": 0.17, "share_of_its_oxygens_on_Hf": 0.83}, "Sc": {"effective_coordination_number": 4.51, "oxygen_bond_angstrom": 2.051, "share_of_its_oxygens_on_Si": 0.48, "share_of_its_oxygens_on_Hf": 0.56}}, "Si_O_Si_bridges": 42, "oxygens_on_one_Si": 12, "O_O_bonds": 0}, "structure_from_the_learned_potentials": {"cell_angstrom": [10.5, 10.5, 29.0], "elements": "O Si Si O O O Si O O O O Si O Si Si O Si Si O O O Si Si O O O O O O O O O Si O O O Si Si O O O Si O O O O Si O Si O Si O O O O Si O O Si Si O O Si Si O O Si O Si O O O Hf O O Hf O O Hf O O O Hf Hf Hf O O Hf O O Hf O O Hf O O O Hf O O O O O O Hf Hf O O O O O O O O O O O Hf Hf O O O O O O Hf Hf O O Hf O O Hf Hf Hf O O O O Hf O Hf Hf Hf O O O O O Sc Sc O O Bi O Sc O Sc O O Sc Bi O Sc", "tags": "11011110011110101111101110110111100101000000001100000110011111001001000012212211222112212211122211111112211121121222122111212212221122222111122111111111111111111111", "positions_angstrom": [[1.588, 2.596, 9.605], [1.658, 7.974, 9.549], [0.545, 3.571, 8.948], [10.019, 2.485, 12.783], [0.006, 4.617, 10.113], [5.8, 0.209, 11.054], [6.269, 0.846, 12.48], [4.433, 6.752, 5.361], [5.133, 9.379, 5.857], [8.404, 9.799, 10.445], [4.877, 5.569, 9.576], [9.966, 6.048, 10.622], [7.626, 6.742, 14.197], [8.955, 9.348, 6.997], [2.938, 8.59, 12.259], [5.259, 4.156, 5.417], [2.351, 0.911, 13.532], [8.926, 6.968, 13.278], [9.567, 5.887, 12.228], [3.016, 10.008, 13.056], [6.376, 2.471, 12.301], [8.358, 6.497, 8.251], [1.186, 7.384, 14.545], [4.16, 3.831, 11.581], [1.798, 7.726, 13.089], [4.256, 7.725, 7.798], [8.622, 6.428, 9.83], [6.218, 5.074, 12.615], [6.817, 6.023, 8.174], [5.737, 0.58, 14.021], [6.794, 8.858, 16.114], [8.542, 8.232, 12.381], [5.803, 0.913, 9.471], [9.848, 2.943, 7.973], [9.446, 10.3, 8.211], [6.29, 1.106, 16.782], [4.066, 5.213, 5.795], [0.068, 1.352, 11.815], [5.896, 3.523, 7.827], [5.955, 1.586, 5.901], [10.474, 4.151, 5.684], [6.244, 3.152, 6.281], [1.408, 8.662, 8.034], [2.59, 8.597, 5.793], [10.284, 9.016, 6.072], [8.441, 7.936, 7.571], [5.751, 3.91, 11.623], [4.621, 1.938, 9.681], [6.064, 0.06, 6.515], [7.864, 3.404, 6.094], [1.165, 8.214, 6.501], [2.559, 4.74, 5.347], [1.379, 4.453, 7.85], [7.39, 1.327, 9.249], [9.854, 1.452, 10.341], [1.242, 4.994, 6.298], [0.971, 6.608, 6.33], [2.511, 6.614, 9.362], [8.773, 9.741, 11.993], [8.795, 0.548, 9.48], [2.61, 3.757, 16.285], [6.676, 4.03, 10.253], [9.262, 3.897, 6.759], [3.867, 6.323, 8.588], [2.389, 8.877, 10.702], [5.434, 0.229, 8.015], [4.122, 8.143, 6.2], [0.351, 7.371, 10.315], [6.134, 4.733, 8.888], [9.126, 5.378, 7.401], [7.634, 10.082, 6.358], [3.843, 5.244, 7.394], [1.75, 10.016, 19.65], [5.557, 7.729, 21.836], [5.556, 10.452, 21.643], [9.038, 6.122, 18.873], [9.057, 7.728, 21.835], [7.309, 5.242, 23.598], [0.675, 4.46, 16.206], [7.93, 2.243, 15.166], [9.059, 10.452, 21.643], [0.306, 2.801, 23.648], [9.057, 3.949, 23.224], [5.518, 4.858, 19.585], [9.452, 2.192, 18.836], [3.806, 5.243, 23.598], [9.055, 2.478, 21.835], [7.357, 0.282, 15.35], [3.806, 8.051, 23.65], [7.306, 2.801, 23.653], [5.302, 1.014, 18.596], [3.92, 1.74, 17.212], [7.216, 6.061, 19.849], [9.058, 9.198, 23.226], [0.308, 8.05, 23.649], [0.308, 10.493, 23.6], [1.376, 8.56, 15.67], [2.318, 2.349, 18.232], [1.706, 1.438, 12.032], [4.001, 6.207, 19.987], [8.077, 6.068, 16.935], [1.713, 10.493, 17.665], [5.667, 5.206, 17.596], [0.306, 5.243, 23.598], [2.058, 3.948, 23.224], [4.08, 5.184, 16.265], [3.448, 1.082, 19.677], [2.316, 8.206, 19.088], [7.307, 10.491, 23.6], [0.438, 2.646, 17.34], [6.592, 9.791, 19.073], [9.059, 5.202, 21.64], [9.31, 0.463, 17.853], [2.058, 10.451, 21.643], [5.558, 5.203, 21.642], [5.558, 2.478, 21.837], [10.496, 9.335, 19.899], [5.558, 3.949, 23.225], [7.306, 6.614, 22.124], [9.298, 4.36, 15.395], [5.624, 2.922, 19.16], [7.912, 1.322, 19.847], [2.058, 2.477, 21.835], [8.691, 8.067, 18.278], [3.807, 2.802, 23.651], [3.807, 1.362, 22.126], [7.425, 4.232, 16.593], [7.308, 8.05, 23.652], [2.056, 5.202, 21.641], [2.057, 9.198, 23.225], [0.598, 1.603, 19.839], [0.215, 6.447, 20.017], [0.306, 6.613, 22.123], [5.558, 9.199, 23.226], [0.306, 1.362, 22.125], [2.057, 7.729, 21.833], [3.807, 10.492, 23.601], [10.246, 10.314, 12.29], [10.02, 7.338, 14.426], [8.658, 9.87, 19.474], [3.064, 6.508, 17.402], [7.306, 1.363, 22.126], [3.806, 6.614, 22.124], [2.086, 6.034, 19.23], [7.775, 0.231, 12.848], [2.65, 4.095, 18.998], [5.637, 3.813, 15.548], [4.365, 7.873, 12.302], [4.404, 9.556, 17.607], [0.329, 0.035, 16.174], [8.491, 7.857, 16.053], [1.548, 5.894, 15.029], [9.113, 9.764, 15.43], [5.912, 8.15, 17.998], [4.537, 6.518, 14.96], [3.118, 2.447, 10.748], [3.472, 1.975, 13.9], [4.741, 2.031, 15.408], [1.216, 0.822, 14.652], [8.47, 3.925, 18.312], [2.76, 8.554, 17.194], [8.415, 3.542, 13.541], [0.356, 5.596, 17.743], [5.597, 6.762, 13.39]]}, "structure_after_r2SCAN": {"cell_angstrom": [10.5, 10.5, 29.0], "elements": "O Si Si O O O Si O O O O Si O Si Si O Si Si O O O Si Si O O O O O O O O O Si O O O Si Si O O O Si O O O O Si O Si O Si O O O O Si O O Si Si O O Si Si O O Si O Si O O O Hf O O Hf O O Hf O O O Hf Hf Hf O O Hf O O Hf O O Hf O O O Hf O O O O O O Hf Hf O O O O O O O O O O O Hf Hf O O O O O O Hf Hf O O Hf O O Hf Hf Hf O O O O Hf O Hf Hf Hf O O O O O Sc Sc O O Bi O Sc O Sc O O Sc Bi O Sc", "tags": "11011110011110101111101110110111100101000000001100000110011111001001000012212211222112212211122211111112211121121222122111212212221122222111122111111111111111111111", "positions_angstrom": [[1.587, 2.731, 9.804], [1.678, 7.94, 9.5], [0.545, 3.571, 8.948], [10.495, 2.272, 12.755], [-0.081, 4.635, 10.029], [5.754, 0.128, 10.999], [6.227, 0.799, 12.406], [4.433, 6.752, 5.361], [5.133, 9.379, 5.857], [8.325, 9.731, 10.366], [4.89, 5.584, 9.57], [9.967, 6.069, 10.548], [7.741, 6.655, 14.149], [8.955, 9.348, 6.997], [3.12, 8.352, 12.056], [5.259, 4.156, 5.417], [2.594, 0.6, 13.186], [8.974, 6.894, 13.165], [9.624, 5.826, 12.137], [3.318, 9.672, 12.988], [6.429, 2.391, 12.189], [8.358, 6.497, 8.251], [1.31, 7.204, 14.281], [4.294, 3.967, 11.584], [1.946, 7.5, 12.829], [4.256, 7.725, 7.798], [8.6, 6.492, 9.83], [6.503, 4.976, 12.593], [6.817, 6.023, 8.174], [5.753, 0.516, 13.956], [6.965, 8.782, 15.899], [8.433, 8.125, 12.285], [5.764, 0.916, 9.473], [9.848, 2.943, 7.973], [9.446, 10.3, 8.211], [6.477, 1.073, 16.61], [4.066, 5.213, 5.795], [0.21, 1.099, 11.675], [5.896, 3.523, 7.827], [5.955, 1.586, 5.901], [10.474, 4.151, 5.684], [6.244, 3.152, 6.281], [1.408, 8.662, 8.034], [2.59, 8.597, 5.793], [10.284, 9.016, 6.072], [8.441, 7.936, 7.571], [5.881, 3.875, 11.607], [4.616, 1.976, 9.725], [6.064, 0.06, 6.515], [7.864, 3.404, 6.094], [1.165, 8.214, 6.501], [2.559, 4.74, 5.347], [1.379, 4.453, 7.85], [7.357, 1.333, 9.255], [9.824, 1.366, 10.332], [1.242, 4.994, 6.298], [0.971, 6.608, 6.33], [2.474, 6.548, 9.313], [8.716, 9.633, 11.902], [8.735, 0.513, 9.461], [2.965, 3.528, 15.522], [6.747, 4.031, 10.208], [9.262, 3.897, 6.759], [3.867, 6.323, 8.588], [2.507, 8.815, 10.583], [5.434, 0.229, 8.015], [4.122, 8.143, 6.2], [0.357, 7.391, 10.274], [6.134, 4.733, 8.888], [9.126, 5.378, 7.401], [7.634, 10.082, 6.358], [3.843, 5.244, 7.394], [1.904, 9.563, 19.365], [5.686, 7.414, 21.499], [5.685, 10.138, 21.306], [9.182, 5.819, 18.509], [9.186, 7.414, 21.498], [7.438, 4.928, 23.26], [0.953, 4.146, 15.835], [8.102, 2.2, 14.958], [9.188, 10.137, 21.306], [0.435, 2.487, 23.31], [9.186, 3.635, 22.887], [5.684, 4.614, 19.243], [9.566, 1.924, 18.468], [3.935, 4.929, 23.26], [9.184, 2.164, 21.498], [7.485, 0.217, 15.17], [3.935, 7.737, 23.312], [7.436, 2.486, 23.316], [5.428, 0.755, 18.278], [3.961, 1.466, 16.931], [7.381, 5.807, 19.518], [9.187, 8.884, 22.889], [0.436, 7.736, 23.312], [0.437, 10.179, 23.263], [1.54, 8.382, 15.389], [2.39, 1.891, 18.088], [1.837, 0.873, 11.693], [4.11, 5.838, 19.629], [8.286, 5.831, 16.586], [1.836, 10.172, 17.437], [5.853, 4.956, 17.247], [0.435, 4.929, 23.26], [2.187, 3.634, 22.887], [4.289, 5.031, 15.869], [3.574, 0.743, 19.441], [2.464, 7.818, 18.733], [7.436, 10.177, 23.263], [0.645, 2.262, 16.919], [6.735, 9.519, 18.794], [9.188, 4.888, 21.303], [9.436, 0.186, 17.541], [2.187, 10.137, 21.306], [5.687, 4.888, 21.304], [5.687, 2.163, 21.5], [10.629, 9.012, 19.595], [5.687, 3.635, 22.887], [7.436, 6.299, 21.787], [9.628, 4.195, 14.983], [5.662, 2.679, 18.889], [8.063, 1.067, 19.51], [2.187, 2.163, 21.498], [8.835, 7.817, 17.974], [3.936, 2.487, 23.313], [3.936, 1.048, 21.788], [7.562, 4.014, 16.208], [7.437, 7.736, 23.314], [2.185, 4.888, 21.304], [2.186, 8.884, 22.888], [0.69, 1.326, 19.513], [0.342, 6.122, 19.668], [0.435, 6.298, 21.786], [5.687, 8.885, 22.889], [0.435, 1.048, 21.787], [2.186, 7.415, 21.496], [3.936, 10.178, 23.264], [10.218, 10.118, 12.201], [10.15, 7.281, 14.205], [8.798, 9.603, 19.166], [3.192, 6.181, 17.057], [7.435, 1.049, 21.789], [3.936, 6.299, 21.786], [2.186, 5.68, 18.86], [7.756, 0.168, 12.758], [2.651, 3.748, 18.508], [5.75, 3.608, 15.19], [4.522, 7.601, 11.961], [4.533, 9.315, 17.34], [0.524, -0.102, 15.883], [8.664, 7.758, 15.851], [1.668, 5.719, 14.748], [9.272, 9.69, 15.138], [6.06, 7.915, 17.675], [4.731, 6.521, 14.74], [3.203, 2.486, 10.945], [3.656, 1.823, 13.124], [4.554, 2.023, 15.081], [1.672, 0.65, 14.482], [8.574, 3.65, 17.937], [2.947, 8.245, 16.849], [8.765, 3.337, 13.219], [0.518, 5.246, 17.38], [5.801, 6.707, 13.17]]}, "run_times": ["melt and quench of 2 cells with the learned potential PET-MAD, 64 runs (164 atoms): 3,296 to 5,388 s each on 4 vCPUs (AMD EPYC).", "r²SCAN relaxation, 126 runs (164 atoms): 92 to 1,962 s each on 16 vCPUs (AMD EPYC, Intel Xeon).", "HSE06 single point, 4 runs (164 atoms): 405 to 858 s each on 16 vCPUs (AMD EPYC, Intel Xeon)."]}